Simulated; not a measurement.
{"formula": "BaO", "space_group": "Fm-3m", "property": "relaxed structure and ground state", "method": {"name": "MS2", "program": "VASP 6.6.1", "in_general": "The crystal is relaxed with density functional theory in VASP, a plane-wave PAW code, using MS2, a meta-GGA functional, with spin. DFT starts from a learned potential's guess (PET-MAD or PET-OMat) where that lies near the starting structure, and from the starting structure too where the guess goes far. A few collinear magnetic orders are tried wherever a moment survives, and the relaxation keeps the starting symmetry unless such an order lowers it. All this is at 0 K, for perfectly ordered crystals, without zero-point energy, spin–orbit coupling, a Hubbard U or long-range dispersion forces. VASP gives the energies, forces and stresses, and our own optimiser moves the atoms and the cell, with the stress corrected for the finite cutoff. In our tests, runs on one structure settled in states up to 0.17 eV per atom apart, and volumes were up to 8% too small."}, "structure": {"cell": {"a": 5.528}, "sites": [["Ba", "4a", 0, 0, 0], ["O", "4b", 0.5, 0.5, 0.5]], "relaxed_in": "MS2", "starting_structure": "a measured one from the Crystallography Open Database", "before_relaxation": {"space_group": "Fm-3m", "cell": {"a": 5.523}, "sites": [["Ba", "4a", 0, 0, 0], ["O", "4b", 0.5, 0.5, 0.5]]}}, "values": {"volume_Å3_per_atom": 21.12, "density_g_per_cm3": 6.03, "formation_energy_eV_per_atom": -2.599, "band_gap_eV": 2.15, "least_direct_gap_eV": 2.15, "magnetic_order": "none"}, "measured": ["Measured at an unlisted temperature: a = 5.523 Å (Wyckoff, Crystal Structures, volume 1, 1963; COD 9008599). That cell is probably in the old kX units, and so may be 0.2% too short. The relaxed volume is 0.3% larger."], "notes_on_the_results": {"notes": ["Relaxed BaO: space group Fm-3m, 2 atoms in the primitive cell, 21.12 Å³ per atom, 6.03 g/cm³", "Neighbours: Ba has 6 O at 2.76 Å [BaO₆ octahedron]. O has 6 Ba at 2.76 Å. The shortest Ba–Ba distance is 3.91 Å.", "Formation energy: −2.599 eV per atom, from bcc Ba (space group Im-3m) and O₂ molecules.", "Magnetism: no moments survive from a start with parallel spins.", "Band gap (MS2): 2.15 eV, direct, at X."]}, "run_times": {"this_calculation": ["The learned potential PET-MAD, first guess at the structure, which DFT may not use (2 atoms): 9 s on 4 vCPUs (AMD EPYC).", "VASP, MS2 single point, 2 runs (2 atoms): 19 s (8×8×8 k-mesh) and 27 s (5×5×5 k-mesh, spin-polarised, light settings) on 4 vCPUs (AMD EPYC).", "The learned potential PET-OMat, finite-difference Hessian to precondition DFT's relaxation (2 atoms): 11 s on 4 vCPUs (AMD EPYC).", "VASP, MS2 relaxation (2 atoms, 5×5×5 k-mesh, 3 steps): 43 s on 4 vCPUs (AMD EPYC).", "VASP, MS2 single point with band energies (2 atoms, 6×6×6 k-mesh, bands at 91 k-points): 58 s on 4 vCPUs (AMD EPYC).", "Together these used 11 vCPU-minutes."]}}